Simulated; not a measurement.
{"subject": "Segregation of B in place of Si to the coincidence interface of B20 CoSi(001) with Ti-terminated TiN(111)", "series": ["Guests in place of Si at the coincidence interface of B20 CoSi(001) with Ti-terminated TiN(111), in which the guest changes", "B in place of Si at the interfaces of CoSi (B20), in which the other material or the faces that meet changes"], "method": "Plane-wave PAW r²SCAN, at a cutoff of 510 eV, with no spin–orbit coupling, zero-point energy or entropy. The periodic cell has 249 sites and one guest for every 1.15 nm² of the interface, 8.8 Å from its images. Its size is fixed, and its second interface, whose atoms are held, is 13.7 Å away across the CoSi. The learned potential PET-MAD proposed forms at the interface from 78 starts. r²SCAN relaxed 7 of those forms, mostly the likeliest to be lowest. The perfect crystal, in a cell of 128 sites, was searched likewise. Throughout, the perfect crystal included, the guest replaces one Si atom. It may prefer another sort of site, which isn't compared here. A guest beside a vacancy wasn't tried, and a large one may lie lower there. Nor was it tried on the sites of the TiN or inside that, where it may lie lower. Relaxations ran to 0.015 eV/Å, looser than the program's default, on 3 k-points with a Gaussian smearing of 0.25 eV. Each energy is a single point on 22 k-points, at a smearing of 0.15 eV, with a search for lower electronic states, extrapolated to no smearing. In those the program solves a few k-points and interpolates to the rest, which isn't its default, and the search's trials take a coarser mesh. The other cells' meshes are about as dense. The other methods are such single points on r²SCAN's lowest structures, scaled to their own volume of CoSi: PBEsol (480 eV, lengths × 1.0007) and RPBE (480 eV, lengths × 1.0174). Neighbours are an element's atoms up to 1.25 times as far as its nearest. A segregation energy is a form's energy less that of the guest's lowest form in the perfect crystal, so a negative one means that the interface binds it. Whether the guest would dissolve or precipitate isn't tested.", "known_errors": "In our tests on 6 cases at interfaces, twice the area moved the lowest segregation energy by 0.04 eV on average (8% of the mean size, and at most 0.11 eV), and the change in the work of separation by 0.07 eV on average (8% of the mean size, and at most 0.18 eV). Harder searches on other potentials found a form over 0.05 eV lower, in the bulk or at the interface, in none of 20 random cases, and on the faces in 4 of 20. None of those tests had a compound wire or SiO2. ", "lab_check": "Too few measurements could be compared to pass or fail our segregation energies at interfaces. Against the only one, a loosely measured enthalpy at Al's interface with Al₂O₃, r²SCAN bound the guest too weakly, by 57% of the measured size.", "clean_interface": {"method": "r²SCAN", "surface_cells_of_wire_and_partner": [6, 15], "angle_between_their_shortest_lattice_vectors_deg": 0.0, "wire_strain_percent": 0, "partner_principal_strains_percent": [1.5, -2.4], "wire_thickness_A": 13.7, "partner_thickness_A": 9.4, "wire_atoms_in_a_full_layer": 24, "wire_atoms_added_at_the_interface": 0, "wires_outer_layers": [{"atoms": 24, "spacing_from_the_partners_first_layer_A": 2.4}], "pairs_across_the_interface": {"Co-N": {"shortest_A": 3.25}, "Co-Ti": {"shortest_A": 2.31, "within_3.43_A": {"pairs_per_nm2": 25.2, "mean_A": 2.88}}, "Si-N": {"shortest_A": 3.25}, "Si-Ti": {"shortest_A": 2.39, "within_3.25_A": {"pairs_per_nm2": 22.6, "mean_A": 2.79}}}, "work_of_separation_J_m2": 3.92, "work_of_parting_one_layer_within_the_wire_J_m2": 3.14, "doubts": ["Some of these results are doubtful; see the notes after them."], "found_by": "learned potentials' searches over translations and the number of the wire's formula units, with the lowest forms relaxed in r²SCAN. The orientation and termination were chosen, and the interface was kept sharp.", "notes_on_the_results": {"doubts": ["It has an electronic state 0.20 eV a cell below the one in which it was relaxed."]}}, "doubts": ["Some of these results are doubtful; see the notes after them."], "in_the_perfect_crystal": [{"form": "in place of Si", "r²SCAN": {"site_without_the_guest": {"neighbours": "7 Co at a mean 2.35 Å and 6 Si at a mean 2.71 Å", "Voronoi_volume_A3": 10.6}, "guest_to_neighbours_A": {"Co": [2.18, 2.18, 2.18, 2.25, 2.42, 2.42, 2.42], "Si": [2.66, 2.66, 2.66, 2.72, 2.72, 2.72]}, "guest_Voronoi_volume_A3": 9.9, "largest_move_of_the_host_A": 0.12, "guest_Bader_charge_e": -0.19, "guest_Hirshfeld_moment_muB": 0.0}, "PBEsol": {"guest_Hirshfeld_moment_muB": 0.0}, "RPBE": {"guest_Hirshfeld_moment_muB": 0.0}}], "at_the_interface": [{"form": "in place of Si, 1.2 Å from the plane", "such_places_per_nm2": 0.87, "r²SCAN": {"site_without_the_guest": {"neighbours": "5 Co at a mean 2.30 Å, 1 Ti at a mean 2.39 Å and 3 Si at a mean 2.56 Å", "Voronoi_volume_A3": 11.6}, "guest_off_that_site_A": 0.45, "guest_to_neighbours_A": {"Co": [1.98, 2.05, 2.07, 2.15, 2.28], "Si": [2.3, 2.48, 2.58], "Ti": [2.37]}, "guest_Voronoi_volume_A3": 9.4, "largest_move_of_the_host_A": 0.26, "guest_Bader_charge_e": -0.45, "guest_Hirshfeld_moment_muB": 0.0, "segregation_energy_eV": -1.21}, "PBEsol": {"guest_Hirshfeld_moment_muB": 0.0}, "RPBE": {"guest_Hirshfeld_moment_muB": 0.0}}, {"form": "in place of Si, 1.2 Å from the plane", "such_places_per_nm2": 0.87, "r²SCAN": {"site_without_the_guest": {"neighbours": "5 Co at a mean 2.30 Å, 2 Ti at a mean 2.58 Å and 3 Si at a mean 2.58 Å", "Voronoi_volume_A3": 11.1}, "guest_to_neighbours_A": {"Co": [2.02, 2.06, 2.1, 2.14, 2.52], "Si": [2.41, 2.59, 2.63], "Ti": [2.45, 2.58]}, "guest_Voronoi_volume_A3": 9.6, "largest_move_of_the_host_A": 0.23, "guest_Bader_charge_e": -0.58, "guest_Hirshfeld_moment_muB": 0.01, "segregation_energy_eV": -1.03}}, {"form": "in place of Si, 1.9 Å from the plane", "such_places_per_nm2": 0.87, "r²SCAN": {"site_without_the_guest": {"neighbours": "6 Co at a mean 2.31 Å, 5 Si at a mean 2.65 Å and 1 Ti at a mean 2.83 Å", "Voronoi_volume_A3": 10.8}, "guest_to_neighbours_A": {"Co": [2.04, 2.13, 2.22, 2.22, 2.4, 2.53], "Si": [2.3, 2.56, 2.66, 2.71, 2.79], "Ti": [2.71]}, "guest_Voronoi_volume_A3": 9.9, "largest_move_of_the_host_A": 0.19, "guest_Bader_charge_e": -0.28, "guest_Hirshfeld_moment_muB": 0.01, "segregation_energy_eV": -0.63}}, {"form": "in place of Si, 1.1 Å from the plane", "such_places_per_nm2": 0.87, "r²SCAN": {"site_without_the_guest": {"neighbours": "5 Co at a mean 2.34 Å, 2 Ti at a mean 2.62 Å and 3 Si at a mean 2.64 Å", "Voronoi_volume_A3": 11.9}, "guest_to_neighbours_A": {"Co": [2.03, 2.14, 2.16, 2.21, 2.35], "Ti": [2.39], "Si": [2.43, 2.55, 2.6]}, "guest_Voronoi_volume_A3": 10.3, "largest_move_of_the_host_A": 0.26, "guest_Bader_charge_e": -0.53, "guest_Hirshfeld_moment_muB": 0.01, "segregation_energy_eV": -0.62}}, {"form": "in place of Si, 3.3 Å from the plane (the tightest site)", "such_places_per_nm2": 0.87, "r²SCAN": {"site_without_the_guest": {"neighbours": "7 Co at a mean 2.33 Å and 6 Si at a mean 2.74 Å", "Voronoi_volume_A3": 10.4}, "guest_to_neighbours_A": {"Co": [2.12, 2.12, 2.12, 2.17, 2.38, 2.46, 2.47], "Si": [2.52, 2.62, 2.65, 2.75, 2.76, 2.98]}, "guest_Voronoi_volume_A3": 9.6, "largest_move_of_the_host_A": 0.16, "guest_Bader_charge_e": -0.18, "guest_Hirshfeld_moment_muB": 0.01, "segregation_energy_eV": -0.46}}, {"form": "in place of Si, 1.0 Å from the plane", "such_places_per_nm2": 0.87, "r²SCAN": {"site_without_the_guest": {"neighbours": "5 Co at a mean 2.35 Å, 3 Ti at a mean 2.64 Å and 3 Si at a mean 2.67 Å", "Voronoi_volume_A3": 11.6}, "guest_to_neighbours_A": {"Co": [2.07, 2.11, 2.19, 2.53], "Si": [2.44, 2.72, 2.97], "Ti": [2.5, 2.52, 2.56]}, "guest_Voronoi_volume_A3": 10.7, "largest_move_of_the_host_A": 0.13, "guest_Bader_charge_e": -0.74, "guest_Hirshfeld_moment_muB": 0.02, "segregation_energy_eV": -0.41}}, {"form": "in place of Si, 0.7 Å from the plane (the roomiest site)", "such_places_per_nm2": 0.87, "r²SCAN": {"site_without_the_guest": {"neighbours": "6 Co at a mean 2.47 Å, 5 Si at a mean 2.83 Å and 3 Ti at a mean 2.99 Å", "Voronoi_volume_A3": 12.6}, "guest_off_that_site_A": 0.82, "guest_to_neighbours_A": {"Co": [2.08, 2.22, 2.48], "Si": [2.12], "Ti": [2.33, 2.48, 2.49]}, "guest_Voronoi_volume_A3": 12.1, "largest_move_of_the_host_A": 0.12, "guest_Bader_charge_e": -0.95, "guest_Hirshfeld_moment_muB": 0.01, "segregation_energy_eV": -0.12}}], "lowest_form": {"segregation_energy_eV": {"r²SCAN": -1.21, "PBEsol": -1.14, "RPBE": -1.06}, "agreement": "The methods agree on the sign. In r²SCAN, PBEsol and RPBE the interface binds the guest. They span 0.15 eV, or 12% of the largest."}, "cohesion": {"method": "The cell is parted between its two materials by 13 Å of vacuum, with a dipole correction, and relaxed. The change in the work of separation is the guest's energy on the faces less that in its lowest form at the interface (Rice and Wang's measure), so a positive one strengthens it and a negative one embrittles it. This is ideal brittle parting, with no plasticity, and it matters only as far as the guest gathers there. r²SCAN relaxed 4 of the potential's forms on the faces. The two materials stay joined at the cell's second interface.", "lab_check": "This sort missed its lab check, of the sign of a guest's effect on adhesion. With the guest in the lowest form that counted on either face, r²SCAN (in some cases r²SCAN+rVV10) had the right sign in 12 of 13 cases where it lowers a measured adhesion, and in 6 of 11 where it raises one (3 of 11 before we found values on oxides' faces unsound, and stopped counting them). With the guest kept on the wire's face those were 9 of 13 and 9 of 11. Most of the measurements are loose, and a bare face can be far more reactive than a real one.", "doubts": ["Some of these results are doubtful; see the notes after them."], "with_the_guest_on_the_face_of_the_wire": {"form": "in place of Si, 0.5 Å beneath the outermost plane of the face of CoSi, though open to the vacuum", "r²SCAN": {"site_without_the_guest": {"neighbours": "5 Co at a mean 2.35 Å and 3 Si at a mean 2.65 Å"}, "guest_off_that_site_A": 0.57, "guest_to_neighbours_A": {"Co": [2.03, 2.03, 2.08, 2.28, 2.53], "Si": [2.18, 2.32]}, "largest_move_of_the_host_A": 0.1, "guest_Bader_charge_e": -0.43, "guest_Hirshfeld_moment_muB": 0.02, "change_in_work_function_eV": -0.01, "segregation_energy_eV": -0.26}, "PBEsol": {"guest_Hirshfeld_moment_muB": 0.0}, "RPBE": {"guest_Hirshfeld_moment_muB": 0.01}, "change_in_work_of_separation_eV_per_guest": {"r²SCAN": 0.95, "PBEsol": 0.95, "RPBE": 0.83}, "at_this_coverage": {"r²SCAN": {"J_m2": 0.13, "percent_of_the_clean_work": 3.4}}, "agreement": "The methods agree on the sign. In r²SCAN, PBEsol and RPBE it raises the work of separation of the interface. They span 0.12 eV, or 13% of the largest."}, "with_the_guest_on_the_face_of_the_other_material": {"form": "1.4 Å beyond the outermost plane of the face of TiN, with one Si site left empty on the other face", "r²SCAN": {"site_without_the_guest": {"neighbours": "5 Co at a mean 2.35 Å and 3 Si at a mean 2.65 Å"}, "guest_to_neighbours_A": {"Ti": [2.14, 2.14, 2.14]}, "largest_move_of_the_host_A": 0.12, "guest_Bader_charge_e": -1.34, "guest_Hirshfeld_moment_muB": 0.13, "change_in_work_function_eV": 0.13, "segregation_energy_eV": 1.33}, "PBEsol": {"guest_Hirshfeld_moment_muB": 0.04}, "RPBE": {"guest_Hirshfeld_moment_muB": 0.06}, "change_in_work_of_separation_eV_per_guest": {"r²SCAN": 2.55, "PBEsol": 3.07, "RPBE": 2.43}, "at_this_coverage": {"r²SCAN": {"J_m2": 0.35, "percent_of_the_clean_work": 9.0}}, "agreement": "The methods agree on the sign. In r²SCAN, PBEsol and RPBE it raises the work of this parting, which isn't the easiest. They span 0.64 eV, or 21% of the largest."}, "notes_on_the_results": {"doubts": ["In r²SCAN, PBEsol and RPBE, on the faces, the cell without the guest is magnetic, and the guest can change its moments.", "The clean CoSi parts more easily within itself, so this isn't where the joint would break, and its own atoms may also gain by staying on the other face."]}}, "structure": {"about": "The lowest form at the interface, relaxed in r²SCAN, in Å, from the guest outwards. The interface is normal to z.", "cell": [[8.764, 0.0, 0.0], [-4.382, 13.147, 0.0], [-0.73, 0.115, 23.059]], "atoms": "B 0.00 0.00 0.00; Co -0.12 0.93 -1.75; Co 0.67 -1.88 0.46; Co 0.74 1.88 0.46; Co 2.11 0.00 -0.39; Co -2.23 0.03 -0.47; Si 0.77 -1.25 -1.77; Ti 0.09 0.08 2.36; Si -1.39 -2.03 -0.32; Si -1.40 2.15 -0.24; Co -1.40 -1.22 -2.63; Si 2.12 0.92 -2.54; Si -2.28 0.92 -2.56; Si 0.76 3.07 -1.67; Si 2.96 -2.11 0.17; Si 2.97 2.19 -0.04; Ti -2.89 0.10 2.43; Co -0.10 -3.39 -1.67; Ti -1.37 -2.59 2.40; Ti 2.95 0.12 2.41; N -1.38 -0.79 3.53; Ti -1.38 2.78 2.40; Ti 1.54 -2.61 2.51; Si -0.09 0.08 -3.95; N 1.52 -0.80 3.58; Ti 1.50 2.81 2.48; N 0.07 1.87 3.61; Co -3.46 -2.09 0.44; Co -3.52 2.12 0.46; Co 2.99 -1.22 -2.60; Si -0.14 -4.13 0.47; Si -0.06 4.19 0.52; Si -3.64 -1.26 -1.75; Co -1.39 3.16 -2.54; Si -4.39 0.00 0.32; Co 0.78 -2.16 -3.87; Co 0.77 2.23 -3.85; Si 2.11 -3.45 -2.43; Co 2.09 4.32 -0.26; Co 2.07 -4.34 -0.19; Si -2.29 -3.46 -2.48; Co -2.28 4.32 -0.29; Co -2.31 -4.33 -0.36; Co -4.53 0.98 -1.71; N -2.85 1.87 3.63; N 0.07 -3.42 3.68; Co 2.98 3.16 -2.54; N 2.97 1.86 3.62; Si -3.64 3.10 -1.68; Ti -1.39 0.96 4.79; Ti 0.06 -1.66 4.80; Ti 1.53 0.97 4.81; Co 2.04 0.03 -4.79; Co -2.35 0.03 -4.80; Si -1.48 -2.11 -4.74; Si -1.46 2.28 -4.71; Co -0.15 5.33 -1.54; Co 4.22 -3.37 -1.58; Ti 4.42 -2.56 2.56; Co -3.61 2.24 -3.84; N -2.84 -3.41 3.64; Ti -4.32 2.79 2.57; N 4.44 -0.76 3.61; Si -0.10 -4.30 -3.87; Ti -2.83 -1.65 4.80; Si 4.28 0.09 -3.93; Ti 0.11 -5.23 2.65; N 2.99 -3.46 3.69; Si -0.10 4.48 -3.83; Si 0.76 -5.64 -1.61; Si 2.91 -2.11 -4.72; Ti 2.99 -1.63 4.86; N -1.39 4.47 3.71; Si 2.91 2.28 -4.70; Ti 0.07 5.41 2.66; N 1.54 4.52 3.69; N 0.07 0.10 6.07; Ti 0.07 3.61 4.89; Si 4.36 -4.27 0.53; Co -0.17 0.95 -6.07; Si 2.10 5.30 -2.40; Si -4.43 4.37 0.50; Si -2.27 5.31 -2.41; Co -1.39 -5.60 -2.50; Si 0.71 -1.29 -6.13; Ti 3.00 -5.24 2.47; Ti -4.31 0.96 4.82; Co 0.72 -6.48 0.60; Ti -2.84 5.34 2.53; Co 0.80 6.55 0.60; Si -1.43 -6.47 -0.06; Ti -1.39 -4.27 4.90; Si -1.44 6.53 0.12; Ti -2.83 3.59 4.89; N -2.83 0.10 6.07; Ti 1.56 -4.29 4.91; Co 2.04 -4.34 -4.73; N -1.38 -2.53 6.09; Co 2.03 4.42 -4.71; Ti 2.99 3.61 4.89; N 1.53 -2.53 6.10; N 3.00 0.11 6.08; Co 5.15 -2.16 -3.86; Co 2.98 -5.59 -2.49; N -1.38 2.71 6.12; Co -2.35 -4.34 -4.73; Si 0.71 3.09 -6.07; Co -2.35 4.42 -4.71; N 1.54 2.72 6.12; Co -0.17 -3.43 -6.03; Si 4.27 -4.29 -3.85; Co -4.52 5.35 -1.58; N -1.39 -6.04 3.69; Co -1.44 -1.24 -7.00; Si -3.68 -1.29 -6.13; N -4.30 4.52 3.73; Si 2.07 0.89 -6.94; N 1.56 -6.07 3.75; Si -2.30 0.89 -6.94; Si -4.48 4.49 -3.83; Co 4.21 0.95 -6.06; Ti -1.35 -0.79 7.34; Ti 1.54 -0.77 7.34; Co 0.78 -6.53 -3.77; Ti 0.07 1.84 7.36; Co 2.95 -1.24 -7.00; Si -3.67 3.09 -6.06; Co -1.44 3.14 -6.93; Si 5.10 -5.66 -1.61; Ti 4.46 -4.28 4.89; N 4.47 -2.52 6.10; N -4.31 2.73 6.13; Si 2.08 -3.47 -6.90; Co -0.16 5.34 -5.98; N 0.08 -5.17 6.17; Si -2.33 -3.48 -6.91; Ti -1.39 6.24 4.94; Ti 1.57 6.24 4.91; Si -1.48 -6.48 -4.63; Ti -2.84 1.86 7.37; Co 4.22 -3.43 -6.03; Ti 0.08 -3.42 7.37; Co 2.93 3.12 -6.92; N 0.09 5.35 6.17; Ti 3.02 1.84 7.36; Ti 5.92 -5.17 2.50; Ti -5.76 5.38 2.48; Si 0.70 -5.66 -6.02; N 4.47 -5.99 3.73; Si -0.13 0.07 -8.37; Si 2.91 -6.48 -4.64; Ti -4.30 -0.79 7.30; N -2.82 -5.17 6.15; Co 0.74 2.21 -8.23; Co 0.76 -2.17 -8.25; N 3.01 -5.16 6.16; Ti -2.83 -3.40 7.37; N -2.84 5.34 6.17; Ti 3.03 -3.41 7.36; N -1.37 0.93 8.57; N 1.55 0.94 8.54; N 0.08 -1.66 8.59; Ti -1.37 4.47 7.42; Ti 1.55 4.49 7.44; Si 2.06 5.28 -6.84; Si -2.30 5.30 -6.83; Co -1.45 -5.61 -6.89; Ti -4.31 6.21 4.92; Co 5.15 -6.53 -3.76; N -2.82 -1.70 8.53; N 3.04 -1.62 8.52; Co -4.56 5.34 -5.97; Co -3.63 2.21 -8.23; Si -0.14 -4.30 -8.26; N 0.08 3.58 8.63; Co 2.96 -5.61 -6.90; Si 4.26 0.06 -8.37; Si -0.13 4.46 -8.27; Co 2.01 0.02 -9.20; Si -1.47 2.29 -9.11; Si -1.53 -2.10 -9.15; Co -2.39 0.03 -9.24; N -4.30 0.98 8.55; Ti 1.54 -6.02 7.42; Ti -4.31 4.48 7.44; Ti -1.35 -6.05 7.46; Si 5.08 -5.66 -6.03; N 1.55 -4.28 8.59; N -1.36 -4.28 8.64; N -2.84 3.54 8.61; Ti 0.10 0.06 9.77; Si 2.88 2.27 -9.09; Si 2.91 -2.12 -9.16; Co 5.13 -2.18 -8.27; N -5.76 5.35 6.18; Ti -2.84 0.04 9.60; Ti 1.59 -2.46 9.61; Ti 1.55 2.66 9.69; Ti 3.01 0.12 9.75; Ti -1.37 -2.54 9.80; Ti -1.40 2.63 9.78; Co 1.98 4.39 -9.07; Co 2.04 -4.35 -9.10; Si 4.25 -4.31 -8.34; Co -2.37 4.42 -9.03; Si -4.51 4.45 -8.18; Co 0.76 -6.54 -8.13; Co -2.41 -4.39 -9.19; Ti 4.47 -6.05 7.38; N 4.47 -4.24 8.57; Co -0.16 1.02 -10.52; N -1.34 6.28 8.63; N 1.55 6.21 8.65; Si 0.68 -1.29 -10.70; Co -0.22 -3.43 -10.39; N -5.75 3.59 8.63; Ti 4.48 -2.44 9.77; Ti -4.30 2.67 9.86; Ti 0.11 -5.14 9.87; Ti 0.07 5.31 9.80; Si -1.54 -6.49 -8.99; Si 0.71 3.17 -10.71; Ti -2.86 -5.13 9.71; Co 4.21 1.02 -10.50; Ti -2.77 5.32 9.66; Ti 3.03 -5.11 9.73; Si 2.91 -6.50 -9.02; Si 2.07 1.00 -11.29; N -4.28 6.24 8.69; Co -1.45 -1.19 -11.38; Si -3.68 3.16 -10.50; Si -2.32 1.13 -11.30; Co 5.12 -6.55 -8.16; Co -0.17 5.38 -10.43; Co 2.83 -1.30 -11.38; Co -1.49 3.35 -11.25; Si 0.68 -5.68 -10.40; Co 4.19 -3.42 -10.61; Si 1.91 -3.56 -11.23; Si -2.28 -3.51 -11.31; Co 2.97 3.26 -11.24; Si 5.07 -1.18 -10.91; Co -4.61 5.35 -10.22; Si 2.09 5.38 -11.11; Si -2.54 5.38 -11.07; Ti -5.75 5.36 9.89; Co -1.35 -5.67 -11.22; Co 2.78 -5.71 -11.23; Si 5.08 -5.66 -10.92"}, "notes_on_the_results": {"doubts": ["r²SCAN gives CoSi moments here that are probably that functional's error, and which have moved its values at such interfaces by up to about 30%. So the other methods are the better guide.", "In r²SCAN, at the interface, the cell without the guest is magnetic, which may be an artefact."]}, "run_times": ["relaxations with the learned potential PET-MAD, which propose the guest's sites, 3 runs (128 to 249 atoms): 106 to 566 s each on 16 vCPUs (AMD EPYC, Intel Xeon).", "r²SCAN relaxation, 2 runs (128 atoms): 131 to 175 s each on 8 vCPUs (AMD EPYC, Intel Xeon).", "r²SCAN single point, with a search for lower electronic states, in the DFT code, 7 runs (128 to 249 atoms): 32 to 314 s each on one H200.", "PBEsol stresses of the perfect crystal, for its lattice, in the DFT code (8 atoms): 11 s on 16 vCPUs (AMD EPYC).", "PBEsol single point, with a search for lower electronic states, in the DFT code (128 atoms): 239 s on 16 vCPUs (AMD EPYC).", "PBEsol single point, with a search for lower electronic states, in the DFT code, 3 runs (128 to 249 atoms): 21 to 77 s each on one H200.", "RPBE stresses of the perfect crystal, for its lattice, in the DFT code (8 atoms): 11 s on 16 vCPUs (AMD EPYC).", "RPBE single point, with a search for lower electronic states, in the DFT code (128 atoms): 313 s on 16 vCPUs (Intel Xeon).", "RPBE single point, with a search for lower electronic states, in the DFT code, 4 runs (128 to 249 atoms): 24 to 84 s each on one H100.", "r²SCAN relaxation, 2 runs (249 atoms): 16 to 61 s each on one H200.", "r²SCAN relaxation, 8 runs (249 atoms): 268 to 576 s each on 16 vCPUs (AMD EPYC, Intel Xeon).", "r²SCAN single point, with a search for lower electronic states, in the DFT code, 6 runs (249 atoms): 121 to 328 s each on one H100.", "r²SCAN single point, with a search for lower electronic states, in the DFT code, in which at least one calculation stopped for want of memory, 3 runs (249 atoms): 1,379 to 1,746 s each on 32 vCPUs (AMD EPYC, Intel Xeon).", "r²SCAN single point, with a search for lower electronic states, in the DFT code (249 atoms): 1,902 s on 32 vCPUs (AMD EPYC).", "PBEsol single point, with a search for lower electronic states, in the DFT code, 3 runs (249 atoms): 35 to 91 s each on one H100.", "RPBE single point, with a search for lower electronic states, in the DFT code, 2 runs (249 atoms): 40 to 80 s each on one H200.", "r²SCAN relaxation, in which at least one calculation stopped for want of memory, 4 runs: 823 to 2,299 s each on 16 vCPUs (Intel Xeon, Intel Xeon 6975P-C, Intel Xeon Platinum 8259CL).", "r²SCAN relaxation, 4 runs (249 atoms): 2,460 to 4,866 s each on 32 vCPUs (AMD EPYC 9755, Intel Xeon).", "r²SCAN relaxation (249 atoms): 62 s on one H100."]}